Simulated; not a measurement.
{"formula": "Mg3In8", "space_group": "C2/m", "property": "electric field gradients and quadrupole couplings", "method": {"name": "r²SCAN", "program": "dft", "known_error": "In our tests on 74 crystals, 83 quadrupole couplings of various elements lay typically 10% from the measured ones, and within 25% four times in five, though small ones can be far off."}, "notes": ["The gradients are for atoms at rest. Vzz is the tensor's principal value of largest size. A coupling is the size of eQVzz/h, for the isotope's tabulated quadrupole moment Q (Stone, IAEA, INDC(NDS)-0833, 2021). A site's number counts its element's sites in the structure's order.", "Spin–orbit coupling is left out, which can move the gradients at and beside In. In our tests it moved some heavy elements' by next to nothing, and Bi's in Bi₂Se₃ by over half."], "caution": "Some of these results are doubtful; see the notes after them.", "values": {"sites": {"Mg1": {"Vzz_1e21_V_per_m2": -0.13, "asymmetry": 0.53, "isotope": "25Mg", "quadrupole_coupling_size_MHz": 0.604, "highest_NQR_line_MHz": 0.173}, "Mg2": {"Vzz_1e21_V_per_m2": -0.16, "asymmetry": 0.15, "isotope": "25Mg", "quadrupole_coupling_size_MHz": 0.793, "highest_NQR_line_MHz": 0.237}, "In1": {"Vzz_1e21_V_per_m2": 1.69, "asymmetry": 0.97, "isotope": "115In", "quadrupole_coupling_size_MHz": 31.5, "highest_NQR_line_MHz": 4.82}, "In2": {"Vzz_1e21_V_per_m2": -1.25, "asymmetry": 0.84, "Vzz_axis": "at 86° to its shortest bond (to In)", "isotope": "115In", "quadrupole_coupling_size_MHz": 23.4, "highest_NQR_line_MHz": 3.67}, "In3": {"Vzz_1e21_V_per_m2": 3.04, "asymmetry": 0.37, "Vzz_axis": "at 69° to its shortest bond (to In)", "isotope": "115In", "quadrupole_coupling_size_MHz": 56.8, "highest_NQR_line_MHz": 9.36}, "In4": {"Vzz_1e21_V_per_m2": 5.23, "asymmetry": 0.13, "Vzz_axis": "at 87° to its shortest bond (to Mg)", "isotope": "115In", "quadrupole_coupling_size_MHz": 97.6, "highest_NQR_line_MHz": 16.2}}}, "structure": {"cell": {"a": 10.419, "b": 4.515, "c": 11.73, "beta": 104.87}, "sites": [["Mg", "2a", 0, 0, 0], ["Mg", "4i", 0.0936, 0, 0.6376], ["In", "4i", 0.1797, 0, 0.2745], ["In", "4i", 0.2739, 0, 0.9097], ["In", "4i", 0.3679, 0, 0.5449], ["In", "4i", 0.4529, 0, 0.1815]], "relaxed_in": "r²SCAN", "starting_structure": "a calculated one from the Alexandria database"}, "ground_state": {"method": "r²SCAN", "program": "dft", "energy_above_hull_meV_per_atom": 25, "magnetic_order": "none"}, "notes_on_the_results": {"notes": ["At In1, a coarser mesh of k-points changes the gradient by 20%.", "At In2, a coarser mesh of k-points changes the gradient by 12%.", "At In3, a coarser mesh of k-points changes the gradient by 7%.", "At In4, a coarser mesh of k-points changes the gradient by 5%.", "By Löwdin's projections, In1's p orbital along the axis of Vzz holds 0.67 electrons, and the two across it 0.73 each on average; In3's p orbital along the axis of Vzz holds 0.68 electrons, and the two across it 0.78 each on average; In4's p orbital along the axis of Vzz holds 0.58 electrons, and the two across it 0.76 each on average. These counts move charge from anions to cations, so they compare only between sites with like neighbours, and to about 0.03 electron. In our tests an imbalance of under 0.2 electron followed the gradient poorly.", "At Mg1 and Mg2, a coarser mesh of k-points may change the gradient by up to a quarter, or by 0.04 × 10²¹ V/m² where it is small.", "Where the asymmetry is near 1, Vzz's sign and axis say little."]}, "run_times": {"this_property": ["r²SCAN single point with electric field gradients, 2 runs (11 atoms): 12 s (384 k-points) and 20 s (768 k-points) on 16 vCPUs (AMD EPYC).", "r²SCAN single point (11 atoms, 384 k-points): 18 s on 16 vCPUs (AMD EPYC).", "Together these used 13 vCPU-minutes."]}}